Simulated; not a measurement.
{"formula": "Cs3LiPu2Br9", "space_group": "P-3m1", "property": "electric field gradients and quadrupole couplings", "method": {"name": "r²SCAN+U (U = 1 eV on Pu)", "program": "dft", "known_error": "In our tests on 74 crystals, none a known magnet or with a U, 83 quadrupole couplings lay typically 10% from the measured ones, but small ones can be far off, and in four salts with nearly degenerate d orbitals Fe's Mössbauer splittings were mostly 1.6 to 3 times too large."}, "notes": ["The gradients are for atoms at rest. Vzz is the tensor's principal value of largest size. A coupling is the size of eQVzz/h, for the isotope's tabulated quadrupole moment Q (Stone, IAEA, INDC(NDS)-0833, 2021). A site's number counts its element's sites in the structure's order.", "Spin–orbit coupling is left out, which can move the gradients at and beside Pu. In our tests it moved some heavy elements' by next to nothing, and Bi's in Bi₂Se₃ by over half.", "The remaining notes are on the crystal's structure and ground state.", "In our tests, r²SCAN+U put plutonium's dihalides, Pu₂Cl₅ and Pu₂Br₅ 40 to 110 meV per atom below mixtures of the metal and the trihalide. That is doubtful, since a study of the phase diagram of Pu and PuCl₃ found no lower chloride (Los Alamos report LADC-5728).", "The ground state's moments on plutonium are the spins alone, without the orbital moments that spin–orbit coupling brings. The real moments on plutonium, and their order, may be quite different, and in many such metals they vanish.", "r²SCAN+U can choose the wrong magnetic order, or give one to a crystal that really has none."], "caution": "Some of these results are doubtful; see the notes after them.", "values": {"sites": {"Cs1": {"Vzz_1e21_V_per_m2": -1.69, "asymmetry": 0.02, "isotope": "133Cs", "quadrupole_coupling_size_MHz": 0.14, "highest_NQR_line_MHz": 0.03}, "Cs2": {"Vzz_1e21_V_per_m2": 1.11, "asymmetry": 0.26, "isotope": "133Cs", "quadrupole_coupling_size_MHz": 0.092, "highest_NQR_line_MHz": 0.02}, "Li": {"Vzz_1e21_V_per_m2": 0.01}, "Pu": {"Vzz_1e21_V_per_m2": null}, "Br1": {"Vzz_1e21_V_per_m2": 10.2, "asymmetry": 0.02, "Vzz_axis": "towards a neighbouring Pu", "isotope": "79Br", "quadrupole_coupling_size_MHz": 75.8, "highest_NQR_line_MHz": 37.9}, "Br2": {"Vzz_1e21_V_per_m2": 7.43, "asymmetry": 0.07, "Vzz_axis": "along its bonds to Li and Pu", "isotope": "79Br", "quadrupole_coupling_size_MHz": 55.5, "highest_NQR_line_MHz": 27.8}}}, "structure": {"cell": {"a": 8.084, "c": 9.935}, "sites": [["Cs", "1a", 0, 0, 0], ["Cs", "2d", "1/3", "2/3", 0.3447], ["Li", "1b", 0, 0, 0.5], ["Pu", "2d", "1/3", "2/3", 0.8156], ["Br", "3e", 0.5, 0, 0], ["Br", "6i", 0.1598, 0.8402, 0.661]], "relaxed_in": "r²SCAN+U (U = 1 eV on Pu)", "starting_structure": "a calculated one from the Alexandria database"}, "ground_state": {"method": "r²SCAN+U", "program": "dft", "energy_above_hull_meV_per_atom": 0, "magnetic_order": "ferromagnetic", "kind_of_order_is_decided_in_this_method": false}, "notes_on_the_results": {"notes": ["In 10²¹ V/m², Vzz comes out as +7.9 (asymmetry 0.94) at Pu. That isn't given as a value, since the f shell may be partly filled, and this calculation can't be relied on for which of its orbitals are filled.", "By Löwdin's projections, Br1's p orbital along the axis of Vzz holds 1.72 electrons, and the two across it 1.83 each on average; Br2's p orbital along the axis of Vzz holds 1.78 electrons, and the two across it 1.84 each on average. These counts move charge from anions to cations, so they compare only between sites with like neighbours, and to about 0.03 electron. In our tests an imbalance of under 0.2 electron followed the gradient poorly.", "At Cs1, Cs2 and Li, a coarser mesh of k-points may change the gradient by up to a quarter, or by 0.04 × 10²¹ V/m² where it is small.", "At Li the asymmetry comes out as 0.18, and 7Li's coupling and highest NQR line as 0.0072 and 0.0036 MHz. Only Vzz is given as a value, and it shows only that the gradient is near zero, since in a metal so small a one may be mostly the k-mesh's noise.", "The gradients are those of the magnetic state, whose order, uneven filling of the orbitals or slight distortion can give a site a gradient or an asymmetry that the structure's symmetry forbids. Where it makes a site's atoms differ, the largest is given. Vzz runs from +8.5 to +10.2 at Br1 and from +6.65 to +7.43 at Br2. An NQR line leaves out the hyperfine field of that order, which would split it.", "Where the asymmetry is near 1, Vzz's sign and axis say little.", "The remaining notes are on the crystal's structure and ground state.", "The lowest calculated mixture of competing phases rests on the fitted energy of Pu, with which that metal's compounds can be off by 1 eV for each of its atoms. Alloys and other metal-rich compounds of Pu are left out in r²SCAN+U, and one of them might lower the mixture.", "The magnetic order is undecided, since the lowest states are too close to rank with confidence.", "An order of the f orbitals strains the crystal by up to 0.4% and shifts atoms by up to 0.03 Å, which is averaged out in the structure that is given.", "The electrons with a U may settle in several states, and this is the lowest that a search found in this cell.", "The ground state's Fermi level lies about 0.2 eV above a gap of about 0.9 eV, with 1 electron between them for every 15 atoms, and about 0.1 eV below a gap of about 0.6 eV, with 1 hole between them for every 15 atoms.", "The crystal comes out as a metal with its U, which suits insulators: a U favours moments, and an order of charges or orbitals that would open a gap can be missed."]}, "run_times": {"this_property": ["r²SCAN+U single point with electric field gradients, 2 runs (15 atoms, spin-polarised): 94 s (144 k-points) and 4.4 min (360 k-points) on 16 vCPUs (Intel Xeon).", "r²SCAN+U single point (15 atoms, 144 k-points, spin-polarised): 2.2 min on 16 vCPUs (Intel Xeon).", "Together these used 2.2 vCPU-hours."]}}